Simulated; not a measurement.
{"formula": "NiGaTeO6", "space_group": "P-31c", "property": "dielectric response", "method": {"name": "PBEsol+U (U = 6.2 eV on Ni) perturbation theory, at 0 K", "program": "dft", "known_error": "In our tests of PBEsol on magnetic insulators, nearly all with a U, the electronic permittivity was typically 17% above the measured one (17 crystals, whose mean errors ran from 5 to 40%), and the static one typically 15% off, mostly too high, and at worst by about 43% (19, many measured at room temperature)."}, "notes": ["The values leave out spin–orbit coupling.", "The remaining notes are on the crystal's structure and ground state.", "In our tests on oxides, the gap in r²SCAN with a U missed measured ones by 0.5 eV on average, and was about as often too wide as too narrow.", "r²SCAN+U can choose the wrong magnetic order, or give one to a crystal that really has none."], "caution": "The crystal's structure or ground state is in some doubt; see the notes after the results.", "structure": {"cell": {"a": 5.076, "c": 8.599}, "sites": [["Ni", "2b", 0, 0, 0], ["Ga", "2c", "1/3", "2/3", 0.25], ["Te", "2d", "2/3", "1/3", 0.25], ["O", "12i", 0.0069, 0.3515, 0.6294]], "relaxed_in": "r²SCAN+U (U = 2.4 eV on Ni)", "starting_structure": "a calculated one from the Alexandria database"}, "values": {"static_permittivity": null, "electronic_permittivity": null, "ionic_permittivity": null, "refractive_index": null, "principal_refractive_indices": null, "birefringence": null, "reflectance_below_the_gap": null, "electronic_polarisability_Å3_per_formula_unit": null, "static_permittivity_tensor": null, "electronic_permittivity_tensor": null, "born_charges_e": null, "infrared_active_frequencies_cm-1": null, "permittivity_that_each_adds": null, "other_optical_frequencies_cm-1": null, "highest_polar_longitudinal_frequency_cm-1": null}, "ground_state": {"method": "r²SCAN+U", "program": "dft", "energy_above_hull_meV_per_atom": 145, "magnetic_order": "antiferromagnetic"}, "notes_on_the_results": {"notes": ["No permittivity is given. In r²SCAN+U the gap is under 0.3 eV, so the crystal was relaxed again in PBEsol+U, with a U of 6.2 eV on Ni. These results are for that crystal, and the structure that is given is the one from which it began. The new cell is 0.7% larger, and its gap on the k-mesh is 0.05 eV. In PBEsol+U the crystal has no gap, so it screens a steady field completely.", "The remaining notes are on the crystal's structure and ground state.", "In its magnetic order, a distortion strains the crystal by up to 2.8% and shifts atoms by up to 0.08 Å, which is averaged out in the structure that is given.", "The ground state's band edges weren't searched for again with spin–orbit coupling, so its gap with that may be too wide."]}, "run_times": {"this_property": ["PBEsol+U single point, 2 runs (36 atoms, 24 k-points, spin-polarised): 23 to 25 s each on 4 vCPUs (AMD EPYC).", "PBEsol+U single point (36 atoms, 224 k-points, spin-polarised): 39 s on 16 vCPUs (AMD EPYC).", "PBEsol+U search for the lowest filling of the orbitals (36 atoms, 12 k-points, spin-polarised, light settings): 34 s on 4 vCPUs (AMD EPYC).", "PBEsol+U relaxation, 2 runs (36 atoms, spin-polarised): 26 s (108 k-points, 2 steps) and 31 s (54 k-points, 7 steps) on 16 vCPUs (AMD EPYC).", "PBEsol+U single point with band energies, 3 runs (36 atoms, 224 k-points, spin-polarised): from 32 s (bands at 15 k-points) to 2.3 min (bands at 199 k-points) on 16 vCPUs (AMD EPYC), summing to 3.5 min.", "Together these used 87 vCPU-minutes."]}}